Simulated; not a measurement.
{"formula": "ZrF4·3H2O", "space_group": "P2_1/c", "property": "refractive index and optical absorption", "method": {"name": "r²SCAN+rVV10 by independent particles, moved to HSE06's gap, without excitons, local fields, phonons or spin–orbit coupling", "program": "dft", "known_error": "In our tests on 54 crystals with direct gaps over 1.2 eV, it missed the refractive index measured below the gap by 3% on average, while Abbe numbers were about a quarter too high, and absorption near the edge was often only half the measured."}, "notes": ["Local fields would lower the index and the absorption most for light polarised perpendicular to its chains.", "The onsets share the error of HSE06's gap. In our tests on 19 crystals other than halides to which it gave over 6 eV, HSE06 missed the measured gap, mostly an edge of absorption, by 0.65 eV on average, and was usually too narrow.", "The remaining notes are on the crystal's structure and ground state.", "The gap in r²SCAN+rVV10 is typically 20 to 30% too narrow, by our tests."], "values": {"refractive_index_at_long_wavelengths": 1.51, "electronic_permittivity": 2.28, "refractive_index_at_589_nm": 1.52, "refractive_index_at_589_nm_by_polarisation": {"nearly perpendicular to the bc plane": 1.49, "along b": 1.52, "at 9° from c": 1.55}, "birefringence_at_long_wavelengths": 0.058, "birefringence_at_589_nm": 0.059, "abbe_number": 79, "onset_of_direct_absorption_at_1_per_μm_eV": 7.42, "onset_above_band_gap_eV": 0.01, "onset_of_direct_absorption_at_10_per_μm_eV": 7.85, "direct_absorption_at_589_nm_per_μm": 0, "efficiency_of_an_ideal_solar_cell_0.5_μm_thick_by_direct_absorption_percent": 0.0}, "structure": {"cell": {"a": 6.767, "b": 10.172, "c": 7.671, "beta": 104.35}, "sites": [["Zr", "4e", 0.2408, 0.0419, 0.4635], ["O", "4e", 0.2632, 0.6321, 0.443], ["O", "4e", 0.2484, 0.6298, 0.7898], ["O", "4e", 0.2916, 0.245, 0.9911], ["H", "4e", 0.1171, 0.6178, 0.3907], ["H", "4e", 0.2322, 0.1951, 0.0754], ["H", "4e", 0.2697, 0.628, 0.6671], ["H", "4e", 0.2832, 0.1898, 0.8839], ["H", "4e", 0.2718, 0.7192, 0.8417], ["H", "4e", 0.3266, 0.5663, 0.3829], ["F", "4e", 0.0646, 0.6079, 0.0467], ["F", "4e", 0.1318, 0.1062, 0.2037], ["F", "4e", 0.2732, 0.087, 0.7281], ["F", "4e", 0.4833, 0.58, 0.1131]], "relaxed_in": "r²SCAN+rVV10", "starting_structure": "a calculated one from the Materials Project"}, "ground_state": {"method": "r²SCAN+rVV10", "program": "dft", "energy_above_hull_meV_per_atom": 0, "magnetic_order": "none"}, "notes_on_the_results": {"notes": ["Every transition is moved up by 1.44 eV, which makes the least direct gap 7.41 eV, as in HSE06. That is also its band gap.", "The transition across r²SCAN+rVV10's least direct gap, at Γ, is weak: its Kane energy 2|p|²/m is 0.03 eV, as a mean over polarisations. The first transition at that point whose mean Kane energy is 1 eV or more lies 1.53 eV higher.", "Some polarisation reaches 1 per μm at 7.42 eV, and at 7.59 eV all of them do, a spread of 0.18 eV. The first polarisation lies along b and the last nearly perpendicular to the bc plane, 90° apart.", "Up to 14 eV, the mean ε₂, smoothed by 0.1 eV, has peaks of 0.41 at 7.9 eV, 0.94 at 9.0 eV and 3.2 at 11.8 eV."]}, "run_times": {"this_property": ["HSE06 single point with band energies (56 atoms, 12 k-points, bands at 7 k-points): 42 s on 16 vCPUs (AMD EPYC).", "r²SCAN+rVV10 single point with independent-particle optics (56 atoms, 32 k-points, 284 bands, k·p interpolation between the k-points): 43 s on 16 vCPUs (AMD EPYC).", "r²SCAN+rVV10 single point with independent-particle optics (56 atoms, 32 k-points, 1 k-point for the optics, 115 empty bands): 31 s on 16 vCPUs (AMD EPYC).", "Together these used 31 vCPU-minutes."]}}